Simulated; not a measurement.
{"material": "amorphous Zr₅₆Ni₃₆Mo₈", "family": "amorphous metals", "design": {"base": "Zr", "second": "Mo", "second_percent": 8, "third": "Ni", "third_percent": 36, "fourth": null, "fourth_percent": 0}, "nominal_atomic_percent": {"Mo": 8.0, "Ni": 36.0, "Zr": 56.0}, "method": "One cell of this glass, which learned potentials quenched from the melt and DFT then relaxed. One cell's values scatter about the glass's. So fast a quench leaves more disorder than a real glass has, and the composition may really crystallise or unmix. VASP then calculated the cells in r²SCAN at one k-point, without spin. A cell counts as relaxed if no force is over 0.15 eV/Å. For the moduli, our DFT code relaxed the atoms of this cell further, to a tolerance of 0.01 eV/Å, in r²SCAN at one k-point, at VASP's volume and with spin treated as in VASP. No atom moved by more than 0.03 Å. Our DFT code then relaxed the atoms again under each of six strains, at ±1%. A cell gives no moduli if an atom then moves by over 0.15 Å. One k-point is coarse for a metal, so a finer mesh could move the moduli either way. The moduli are Voigt's averages, an upper bound. Neighbours are counted within the mean of their solid-angle shells, and their means are over the atoms. The mean bond length averages each kind of bond's median. The formation energy is from the elements' crystals and molecules, whose runs had their own cutoff and k-meshes, with no correction.", "check_against_measurements": {"summary": "Against measurements on amorphous metals, this method's mean error, and its root-mean-square error in a change, were: density 3% high and 9% (31 cases); Young's modulus 9% low and 17% (58 cases, and 2 with no value). Over amorphous materials of all sorts, they were 1% high and 2% for 50 bond lengths, and 1% high and 13% for 53 coordination numbers. No formation energy or thermal conductivity was compared. Magnetisations were compared almost only for alloys rich in Fe, Co and Ni. The spins start parallel, so a dilute alloy can keep a moment here and really be no ferromagnet, as Co₄₅Y₅₅ did, with 0.12 T. Moduli for which DFT relaxed the atoms under strain, as here, weren't compared with measurements. In those that were, a learned potential proposed how the atoms shift, which relaxes them less fully, and so gives stiffer values. So this record's method is probably further below measured moduli, on average, than that comparison shows.", "properties": {"density": {"bar": "missed, with an error in a change of 9%, against a bar of 5.5% and 80% for predicting no change", "least_change_taken_as_resolved": "10%"}, "Young's modulus": {"bar": "unchecked", "least_change_taken_as_resolved": "22%"}}}, "atoms_in_the_cell": {"Mo": 8, "Ni": 36, "Zr": 56}, "density_g_per_cm3": 7.437, "youngs_modulus_gpa": 68.458, "mean_coordination": 12.3, "mean_bond_length_angstrom": 2.95, "formation_energy_ev_per_atom": -0.186, "bulk_modulus_gpa": 127.149, "shear_modulus_gpa": 24.271, "failures": [], "structure_from_the_learned_potential": {"cubic_cell_side_angstrom": 12.132, "positions_angstrom": {"Mo": [[9.027, 12.06, 7.979], [0.509, 6.787, 11.975], [11.133, 8.832, 0.452], [7.782, 3.081, 10.999], [11.909, 7.625, 7.362], [6.429, 7.56, 5.788], [7.908, 5.677, 6.921], [3.996, 0.854, 9.986]], "Ni": [[10.829, 8.072, 3.517], [3.072, 9.145, 9.287], [10.248, 11.37, 1.262], [0.001, 4.401, 9.617], [0.254, 2.722, 7.809], [3.801, 2.873, 4.988], [3.098, 6.0, 1.304], [9.092, 2.148, 4.077], [4.608, 1.356, 2.767], [7.842, 10.866, 0.303], [2.642, 9.05, 4.03], [1.817, 11.386, 9.204], [1.37, 9.576, 0.675], [6.364, 0.506, 7.194], [1.228, 0.032, 1.555], [11.915, 3.388, 4.821], [2.53, 5.351, 3.995], [6.042, 7.068, 10.564], [8.45, 5.529, 11.47], [9.185, 4.657, 9.308], [10.175, 11.897, 3.851], [0.353, 2.181, 0.296], [7.492, 9.569, 4.598], [10.668, 4.089, 2.877], [0.249, 11.836, 5.438], [5.495, 7.703, 0.764], [0.432, 8.517, 5.028], [3.833, 5.368, 7.675], [6.029, 11.604, 3.551], [2.534, 11.26, 5.049], [3.549, 8.831, 1.572], [4.106, 5.45, 10.019], [10.229, 9.264, 8.236], [6.427, 4.786, 2.994], [6.099, 2.766, 1.277], [2.499, 3.664, 8.907]], "Zr": [[10.858, 4.931, 7.339], [6.532, 2.564, 4.185], [6.149, 9.667, 2.018], [9.395, 10.275, 10.428], [1.578, 9.812, 6.972], [9.19, 9.616, 2.644], [4.049, 3.878, 2.496], [10.147, 2.255, 9.189], [8.187, 7.517, 8.975], [2.106, 4.553, 11.445], [6.906, 0.697, 9.657], [1.204, 1.807, 10.065], [9.49, 7.589, 5.888], [10.7, 1.533, 6.051], [3.064, 10.853, 11.43], [11.957, 5.982, 4.646], [1.334, 7.56, 2.404], [4.555, 0.529, 5.329], [2.858, 1.682, 0.671], [8.968, 4.613, 4.747], [8.431, 3.708, 1.676], [4.854, 3.035, 10.883], [4.863, 9.658, 5.255], [4.515, 7.06, 3.244], [5.285, 5.057, 5.6], [8.043, 0.515, 2.333], [10.791, 3.999, 11.77], [2.718, 7.187, 5.832], [11.123, 1.569, 2.377], [7.585, 7.004, 3.235], [10.435, 10.315, 5.898], [3.386, 11.153, 2.56], [7.355, 9.937, 7.482], [5.931, 5.35, 0.379], [4.357, 11.098, 8.158], [0.201, 10.472, 3.133], [7.896, 2.78, 7.207], [7.915, 12.072, 5.329], [5.704, 0.387, 0.39], [8.142, 7.928, 0.068], [1.789, 1.607, 3.856], [1.675, 6.436, 8.829], [6.556, 4.874, 9.158], [10.69, 6.767, 10.2], [11.575, 11.736, 8.469], [4.65, 2.598, 7.702], [12.012, 11.637, 11.67], [10.405, 6.388, 1.635], [1.958, 0.98, 7.057], [4.965, 7.713, 8.186], [3.341, 7.619, 11.362], [6.039, 9.689, 10.651], [0.884, 4.326, 2.079], [0.481, 9.127, 9.975], [9.23, 1.155, 11.818], [1.939, 4.136, 6.27]]}}, "structure_relaxed_by_dft": {"cubic_cell_side_angstrom": 12.128, "positions_angstrom": {"Mo": [[9.096, 12.093, 8.161], [0.431, 6.783, 12.066], [11.216, 8.834, 0.335], [7.672, 3.021, 11.005], [11.852, 7.616, 7.373], [6.511, 7.447, 5.986], [7.666, 5.482, 7.088], [4.183, 0.737, 9.829]], "Ni": [[10.562, 8.172, 3.9], [3.013, 9.074, 9.275], [10.346, 11.428, 1.186], [12.091, 4.354, 9.565], [0.341, 2.748, 7.652], [3.807, 2.78, 5.011], [3.023, 5.913, 1.25], [9.103, 2.191, 4.201], [4.487, 1.377, 2.777], [7.776, 10.94, 0.273], [2.862, 9.062, 3.899], [1.907, 11.359, 9.131], [1.327, 9.668, 0.693], [6.284, 0.431, 7.19], [1.018, 0.0, 1.464], [11.989, 3.417, 4.937], [2.531, 5.467, 3.942], [5.992, 6.996, 10.61], [8.382, 5.465, 11.444], [9.197, 4.56, 9.314], [10.177, 11.886, 3.851], [0.124, 2.271, 0.036], [8.056, 9.556, 4.663], [10.653, 4.081, 3.104], [0.347, 11.729, 5.358], [5.457, 7.699, 0.711], [0.598, 8.692, 4.919], [4.032, 5.348, 7.637], [6.039, 11.729, 3.468], [2.603, 11.036, 5.174], [3.595, 9.031, 1.375], [4.012, 5.435, 10.041], [10.152, 9.232, 8.24], [6.458, 4.875, 3.028], [6.117, 2.764, 1.326], [2.475, 3.837, 8.82]], "Zr": [[10.808, 4.812, 7.28], [6.524, 2.525, 4.262], [6.116, 9.715, 1.943], [9.392, 10.149, 10.537], [1.552, 9.667, 7.058], [9.222, 9.578, 2.295], [4.017, 3.849, 2.551], [10.388, 2.209, 9.306], [8.126, 7.435, 9.106], [1.895, 4.567, 11.421], [6.934, 0.577, 9.615], [1.475, 1.805, 9.921], [9.404, 7.467, 6.152], [10.781, 1.477, 6.028], [3.023, 10.911, 11.372], [11.982, 6.117, 4.729], [1.4, 7.612, 2.41], [4.547, 0.442, 5.309], [2.622, 1.714, 0.751], [8.817, 4.726, 4.804], [8.441, 3.747, 1.763], [4.577, 3.019, 10.868], [5.32, 9.598, 5.036], [4.507, 7.087, 3.084], [5.223, 5.038, 5.414], [8.067, 0.55, 2.396], [10.659, 4.133, 11.813], [2.92, 7.302, 5.772], [11.06, 1.645, 2.282], [7.518, 7.239, 3.316], [10.467, 10.246, 5.858], [3.32, 11.237, 2.59], [7.43, 9.883, 7.549], [5.83, 5.279, 0.42], [4.354, 10.867, 8.013], [0.143, 10.441, 3.071], [8.046, 2.674, 7.296], [7.925, 12.058, 5.408], [5.677, 0.476, 0.396], [8.071, 7.769, 0.113], [1.684, 1.682, 3.901], [1.714, 6.468, 8.75], [6.516, 4.781, 9.357], [10.725, 6.715, 10.085], [11.667, 11.706, 8.371], [4.752, 2.622, 7.644], [11.943, 11.872, 11.398], [10.375, 6.48, 1.87], [2.003, 0.938, 6.987], [4.995, 7.664, 8.304], [3.271, 7.615, 11.331], [6.016, 9.698, 10.653], [0.796, 4.416, 2.128], [0.403, 9.161, 10.001], [9.1, 1.205, 11.862], [2.035, 4.245, 6.189]]}}, "run_times": ["tight r²SCAN relaxation in our DFT code, 6 runs (100 atoms): 35 to 141 s each on 16 vCPUs (AMD EPYC, Intel Xeon).", "r²SCAN relaxations in our DFT code at a strain of each sign, 32 runs (100 atoms): 89 to 298 s each on 16 vCPUs (AMD EPYC, Intel Xeon)."]}